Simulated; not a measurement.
{"formula": "CaLaGaGe", "space_group": "Amm2", "property": "electric field gradients and quadrupole couplings", "method": {"name": "r²SCAN", "program": "dft", "known_error": "In our tests on 74 crystals, 83 quadrupole couplings of various elements lay typically 10% from the measured ones, and within 25% four times in five, though small ones can be far off."}, "notes": ["The gradients are for atoms at rest. Vzz is the tensor's principal value of largest size. A coupling is the size of eQVzz/h, for the isotope's tabulated quadrupole moment Q (Stone, IAEA, INDC(NDS)-0833, 2021)."], "caution": "Some of these results are doubtful; see the notes after them.", "values": {"sites": {"Ca": {"Vzz_1e21_V_per_m2": -1.26, "asymmetry": 0.15, "isotope": "43Ca", "quadrupole_coupling_size_MHz": 1.24, "highest_NQR_line_MHz": 0.265}, "La": {"Vzz_1e21_V_per_m2": 1.84, "asymmetry": 0.52, "isotope": "139La", "quadrupole_coupling_size_MHz": 9.14, "highest_NQR_line_MHz": 1.9}, "Ga": {"Vzz_1e21_V_per_m2": 5.94, "asymmetry": 0.6, "Vzz_axis": "along a", "isotope": "69Ga", "quadrupole_coupling_size_MHz": 24.6, "highest_NQR_line_MHz": 13.0}, "Ge": {"Vzz_1e21_V_per_m2": -6.69, "asymmetry": 0.05, "isotope": "73Ge", "quadrupole_coupling_size_MHz": 31.7, "highest_NQR_line_MHz": 5.29}}}, "structure": {"cell": {"a": 4.146, "b": 4.573, "c": 11.18}, "sites": [["Ca", "2a", 0, 0, 0], ["La", "2b", 0.5, 0, 0.2748], ["Ga", "2b", 0.5, 0, 0.5625], ["Ge", "2a", 0, 0, 0.7078]], "relaxed_in": "r²SCAN", "starting_structure": "a calculated one from the Alexandria database"}, "ground_state": {"method": "r²SCAN", "program": "dft", "energy_above_hull_meV_per_atom": 52, "magnetic_order": "none"}, "notes_on_the_results": {"notes": ["By Löwdin's projections, Ga's p orbital along the axis of Vzz holds 0.66 electrons, and the two across it 0.90 each on average. These counts move charge from anions to cations, so they compare only between sites with like neighbours, and to about 0.03 electron. In our tests such counts followed large changes of a gradient, but not always those of about 10%.", "At Ca, La and Ge, a coarser mesh of k-points may change the gradient by up to a quarter, or by 0.04 × 10²¹ V/m² where it is small."]}, "run_times": {"this_property": ["r²SCAN single point with electric field gradients, 2 runs (4 atoms): 24 s (3,840 k-points) and 58 s (9,600 k-points) on 16 vCPUs (AMD EPYC).", "r²SCAN single point (4 atoms, 1,944 k-points): 61 s on 4 vCPUs (AMD EPYC).", "Together these used 26 vCPU-minutes."]}}